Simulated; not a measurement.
{"formula": "Mo6Ga31", "space_group": "P-1", "property": "relaxed structure and formation energy", "method": {"name": "r²SCAN", "program": "dft", "known_error": "On alloys and other crystals with few anions or none in our tests, it missed measured formation enthalpies by 0.05 eV per atom and volumes by 1.5% on average. Its competing phases and elements may have used any of our builds. Put on one zero, their energies agreed within 0.13 meV per atom in nine of ten, but about one magnetic run in fifty ended in another state."}, "notes": ["The hull is built from a list of measured and predicted phases of these elements, in the same method. Most of those were relaxed by a learned potential and then loosely by DFT, which in a few left the potential's cell as it was.", "In our tests the cohesive energies of 22 transition metals missed by 0.4 eV per atom on average, and a compound carries its elements' errors in proportion.", "The states at the Fermi level are averaged over about 0.1 eV.", "A label such as Mo1 counts that element's sites, in the structure's order.", "The formation energy is relative to bcc Mo and α-Ga.", "Our list of phases has no other structure of this formula, so none was compared."], "values": {"formation_energy_eV_per_atom": -0.121, "energy_above_hull_meV_per_atom": 21, "cohesive_energy_eV_per_atom": 3.41, "band_gap_eV": 0.0, "states_at_fermi_level_per_eV_per_atom": 0.3, "unenhanced_sommerfeld_coefficient_mJ_per_K2_per_mol_of_atoms": 0.71, "density_g_per_cm3": 7.09, "volume_Å3_per_atom": 17.32, "magnetic_order": "none", "dimensions_of_bonding": 3, "is_polar": false, "nearest_neighbours_Å": {"Mo–Ga": 2.51, "Ga–Ga": 2.64}, "neighbours": {"Mo1, Mo3, Mo4, Mo5 and Mo6": "10 Ga at 2.51 to 2.84 Å", "Mo2": "10 Ga at 2.56 to 2.88 Å", "Ga1": "6 Ga (2 at 2.73, 2 at 2.74 and 2 at 2.78 Å) and 2 Mo at 2.87 Å", "Ga2, Ga3, Ga4, Ga7, Ga10, Ga30 and Ga32": "2 Mo at 2.51 to 2.57 Å and 8 Ga at 2.67 to 3.15 Å", "Ga5, Ga13, Ga14, Ga21 and Ga25": "2 Mo at 2.57 to 2.68 Å and 7 Ga at 2.64 to 3.24 Å", "Ga6, Ga11 and Ga18": "2 Mo at 2.62 to 2.64 Å and 7 Ga (6 at 2.64 to 2.89 and 1 at 3.21 to 3.33 Å)", "Ga8, Ga9 and Ga19": "2 Mo at 2.56 to 2.63 Å and 6 Ga at 2.64 to 3.14 Å", "Ga12, Ga17 and Ga26": "2 Mo at 2.56 to 2.65 Å and 8 Ga at 2.67 to 3.32 Å", "Ga15, Ga24, Ga27 and Ga29": "2 Mo at 2.64 to 2.73 Å and 10 Ga at 2.75 to 3.26 Å", "Ga16, Ga23 and Ga28": "9 Ga at 2.68 to 3.26 Å and 2 Mo at 2.70 to 2.84 Å", "Ga20": "10 Ga at 2.69 to 3.35 Å and 2 Mo at 2.77 and 2.88 Å", "Ga22": "2 Mo at 2.59 and 2.61 Å and 11 Ga at 2.76 to 3.33 Å", "Ga31": "9 Ga at 2.68 to 3.28 Å", "Ga33": "2 Mo at 2.60 Å and 12 Ga at 2.76 to 3.40 Å"}, "lowest_mixture_of_other_formulas": [{"formula": "MoGa4", "space_group": "Im-3m", "share_of_atoms": 0.811, "formation_energy_eV_per_atom": -0.175, "structure_is_by_analogy": true}, {"formula": "Ga", "share_of_atoms": 0.189}], "energy_above_that_mixture_meV_per_atom": 21}, "structure": {"cell": {"a": 9.501, "b": 9.477, "c": 14.471, "alpha": 80.85, "beta": 87.46, "gamma": 85.3}, "sites": [["Mo", "2i", 0.0619, 0.271, 0.2537], ["Mo", "2i", 0.1692, 0.7946, 0.1245], ["Mo", "2i", 0.1866, 0.3304, 0.5907], ["Mo", "2i", 0.3042, 0.8413, 0.4724], ["Mo", "2i", 0.3043, 0.3932, 0.9298], ["Mo", "2i", 0.4269, 0.9089, 0.8082], ["Ga", "1a", 0, 0, 0], ["Ga", "1e", 0.5, 0.5, 0], ["Ga", "1f", 0.5, 0, 0.5], ["Ga", "1g", 0, 0.5, 0.5], ["Ga", "2i", 0.0167, 0.2384, 0.7366], ["Ga", "2i", 0.0474, 0.7873, 0.4354], ["Ga", "2i", 0.071, 0.5313, 0.6713], ["Ga", "2i", 0.0793, 0.2621, 0.9169], ["Ga", "2i", 0.0855, 0.0384, 0.1748], ["Ga", "2i", 0.1127, 0.5664, 0.8505], ["Ga", "2i", 0.1085, 0.8246, 0.6074], ["Ga", "2i", 0.1487, 0.0402, 0.3641], ["Ga", "2i", 0.1619, 0.3143, 0.0847], ["Ga", "2i", 0.1689, 0.848, 0.7849], ["Ga", "2i", 0.1691, 0.5246, 0.2137], ["Ga", "2i", 0.2056, 0.3343, 0.4015], ["Ga", "2i", 0.2139, 0.5987, 0.0214], ["Ga", "2i", 0.2107, 0.0784, 0.5362], ["Ga", "2i", 0.2651, 0.8861, 0.9594], ["Ga", "2i", 0.2767, 0.7258, 0.3104], ["Ga", "2i", 0.2784, 0.1095, 0.7073], ["Ga", "2i", 0.3013, 0.5656, 0.5179], ["Ga", "2i", 0.3327, 0.4018, 0.733], ["Ga", "2i", 0.3406, 0.2365, 0.2449], ["Ga", "2i", 0.3499, 0.1436, 0.8788], ["Ga", "2i", 0.3698, 0.951, 0.1438], ["Ga", "2i", 0.3993, 0.6287, 0.8255], ["Ga", "2i", 0.4061, 0.7872, 0.6468], ["Ga", "2i", 0.4321, 0.6622, 0.1456], ["Ga", "2i", 0.4326, 0.9586, 0.3267], ["Ga", "2i", 0.4288, 0.4715, 0.3206], ["Ga", "2i", 0.4384, 0.2174, 0.0523], ["Ga", "2i", 0.4537, 0.303, 0.5445]], "relaxed_in": "r²SCAN", "before_relaxation": {"source": "a calculated one from the Materials Project", "space_group": "P-1", "cell": {"a": 9.584, "b": 9.586, "c": 14.579, "alpha": 80.83, "beta": 87, "gamma": 85.5}, "sites": [["Mo", "2i", 0.0641, 0.2716, 0.2547], ["Mo", "2i", 0.1714, 0.7903, 0.1278], ["Mo", "2i", 0.1853, 0.3287, 0.5906], ["Mo", "2i", 0.3032, 0.8411, 0.4722], ["Mo", "2i", 0.3043, 0.3938, 0.9281], ["Mo", "2i", 0.4252, 0.9073, 0.8084], ["Ga", "1a", 0, 0, 0], ["Ga", "1e", 0.5, 0.5, 0], ["Ga", "1f", 0.5, 0, 0.5], ["Ga", "1g", 0, 0.5, 0.5], ["Ga", "2i", 0.0186, 0.2364, 0.7374], ["Ga", "2i", 0.0491, 0.7829, 0.4368], ["Ga", "2i", 0.0705, 0.5305, 0.6722], ["Ga", "2i", 0.0741, 0.2671, 0.917], ["Ga", "2i", 0.0894, 0.0385, 0.1752], ["Ga", "2i", 0.1062, 0.5653, 0.8527], ["Ga", "2i", 0.1106, 0.8184, 0.6086], ["Ga", "2i", 0.1494, 0.0392, 0.3629], ["Ga", "2i", 0.1605, 0.3116, 0.0838], ["Ga", "2i", 0.1658, 0.8485, 0.7871], ["Ga", "2i", 0.1772, 0.5212, 0.2165], ["Ga", "2i", 0.2017, 0.3316, 0.4026], ["Ga", "2i", 0.2106, 0.5976, 0.021], ["Ga", "2i", 0.2145, 0.0779, 0.5355], ["Ga", "2i", 0.2694, 0.8808, 0.962], ["Ga", "2i", 0.2785, 0.73, 0.3093], ["Ga", "2i", 0.2786, 0.1075, 0.707], ["Ga", "2i", 0.3001, 0.5664, 0.5202], ["Ga", "2i", 0.3282, 0.3955, 0.7345], ["Ga", "2i", 0.3412, 0.2375, 0.2426], ["Ga", "2i", 0.3433, 0.1401, 0.8819], ["Ga", "2i", 0.3715, 0.9538, 0.1417], ["Ga", "2i", 0.3983, 0.6293, 0.8255], ["Ga", "2i", 0.4017, 0.7892, 0.6474], ["Ga", "2i", 0.4333, 0.6601, 0.1471], ["Ga", "2i", 0.4348, 0.9587, 0.3261], ["Ga", "2i", 0.4358, 0.4727, 0.3304], ["Ga", "2i", 0.4398, 0.2169, 0.05], ["Ga", "2i", 0.4536, 0.3025, 0.5442]]}}, "notes_on_the_results": {"notes": ["DFT reaches this structure both by itself and after a learned potential has taken the relaxation's first steps. No distortion of lower symmetry was looked for, except any that an order of spins or orbitals brings, so the crystal may be unstable against one.", "The relaxed crystal is itself among the listed phases, one from the Materials Project, and the Materials Project or the COD lists a sample in its space group.", "No moments survive from a start with parallel spins."]}, "run_times": {"relaxation_and_ground_state": ["The learned potential PET-MAD, first guess at the structure, which DFT may not use (74 atoms): 22 s on 4 vCPUs (Intel Xeon).", "r²SCAN single point, 5 runs (74 atoms): from 26 s (8 k-points, spin-polarised) to 1.7 min (84 k-points) on 16 vCPUs, summing to 5.0 min.", "r²SCAN relaxation, 2 runs (74 atoms): 1.7 min (18 k-points, 5 steps) and 3.5 min (32 k-points, 14 steps) on 16 vCPUs.", "r²SCAN single point with band energies (74 atoms, 40 k-points, bands at 133 k-points): 2.7 min on 16 vCPUs (AMD EPYC).", "Together these used 3.4 vCPU-hours."]}}